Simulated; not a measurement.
{"formula": "Cu2AuF6", "space_group": "C2/c", "property": "band gap", "method": {"name": "HSE06, without phonons or spin–orbit coupling, but for the values that name the coupling", "program": "dft", "known_error": "In our tests on 44 magnetic insulators of 3d metals, HSE06 missed the measured gap, mostly an edge of absorption, by 0.7 eV on average, and was usually too wide."}, "notes": ["Excitations within a partly filled d shell can absorb light far below this gap.", "That is with the moments along c, and is only an estimate, since a magnet's band edges may be other states in the two methods.", "Coordinates of k are in the reciprocal axes of the conventional cell.", "The remaining notes are on the crystal's structure and ground state.", "r²SCAN can choose the wrong magnetic order, or give one to a crystal that really has none."], "values": {"band_gap_eV": 2.83, "gap_type": "indirect", "valence_top_at": "zone-boundary point k = (1, 0, −0.5)", "conduction_bottom_at": "Γ", "least_direct_gap_eV": 3.01, "least_direct_gap_at": "zone-boundary point k = (0, 0, 0.5)", "band_gap_with_spin_orbit_eV": 2.68, "sizes_of_the_largest_moments_within_atomic_spheres_μB": {"Cu": 0.79, "Au": 0.6}}, "structure": {"cell": {"a": 8.892, "b": 10.244, "c": 5.785, "beta": 104.96}, "sites": [["Cu", "8f", 0.1343, 0.0856, 0.1146], ["Au", "4e", 0, 0.3998, 0.25], ["F", "8f", 0.0876, 0.0926, 0.5213], ["F", "8f", 0.1558, 0.2638, 0.174], ["F", "8f", 0.159, 0.4518, 0.7271]], "relaxed_in": "r²SCAN", "starting_structure": "a calculated one from the Alexandria database"}, "ground_state": {"method": "r²SCAN", "program": "dft", "energy_above_hull_meV_per_atom": 116, "band_gap_eV": 1.25, "band_gap_with_spin_orbit_eV": 1.1, "magnetic_order": "antiferromagnetic"}, "notes_on_the_results": {"notes": ["The gap with spin–orbit coupling is HSE06's, less the 0.15 eV that the coupling takes from the gap in r²SCAN on this structure."]}, "run_times": {"this_property": ["HSE06 single point with band energies (18 atoms, 24 k-points, bands at 3 k-points, spin-polarised): 70 s on 16 vCPUs (AMD EPYC)."]}}